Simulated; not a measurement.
{"formula": "CsTl2F7", "space_group": "Cmmm", "property": "relaxed structure and formation energy", "method": {"name": "r²SCAN", "program": "our DFT code", "known_error": "On oxides and halides in our tests, it missed measured formation enthalpies by 0.07 eV per atom and volumes by 1% on average. Its competing phases and elements may have used any of our builds. Put on one zero, their energies agreed within 0.13 meV per atom in nine of ten, but about one magnetic run in fifty ended in another state."}, "notes": ["A learned potential took the relaxation's first steps, and DFT finished it. No distortion of lower symmetry was looked for, except any that an order of spins or orbitals brings, so the crystal may be unstable against one.", "The values with spin–orbit coupling rest on a further run, with no atom moved. All the others leave it out. In our tests on six compounds, our DFT code and VASP differed by 0.01 eV per atom on average in the coupling's effect on the formation energy.", "The hull is built from a list of measured and predicted phases of these elements, in the same method. Most of those were relaxed by a learned potential and then loosely by DFT, which in a few left the potential's cell as it was.", "Without spin–orbit coupling, which lowers free atoms of Tl, Pb, Bi and Po, the cohesive energy is too high.", "A label such as F1 counts that element's sites, in the structure's order.", "The formation energy is relative to bcc Cs, hcp Tl and F₂ molecules.", "Our list of phases has no other structure of this formula, so none was compared.", "The gap of a halide in r²SCAN is typically 25 to 35% too narrow, by our tests."], "structure": {"cell": {"a": 6.855, "b": 11.577, "c": 4.383}, "sites": [["Cs", "2a", 0, 0, 0], ["Tl", "4j", 0, 0.3088, 0.5], ["F", "2c", 0.5, 0, 0.5], ["F", "4i", 0, 0.2956, 0], ["F", "8q", 0.1891, 0.1465, 0.5]], "relaxed_in": "r²SCAN", "before_relaxation": {"source": "a calculated one from the Alexandria database", "space_group": "Cmmm", "cell": {"a": 6.961, "b": 11.797, "c": 4.444}, "sites": [["Cs", "2a", 0, 0, 0], ["Tl", "4j", 0, 0.309, 0.5], ["F", "2c", 0.5, 0, 0.5], ["F", "4i", 0, 0.2961, 0], ["F", "8q", 0.1894, 0.1465, 0.5]]}}, "values": {"formation_energy_eV_per_atom": -2.264, "energy_above_hull_meV_per_atom": 0, "cohesive_energy_eV_per_atom": 3.36, "band_gap_eV": 2.69, "gap_is_direct": false, "least_direct_gap_eV": 2.7, "density_g_per_cm3": 6.44, "volume_Å3_per_atom": 17.39, "magnetic_order": "none", "formation_energy_with_spin_orbit_eV_per_atom": -2.237, "band_gap_with_spin_orbit_eV": 2.67, "least_direct_gap_with_spin_orbit_eV": 2.72, "dimensions_of_bonding": 3, "is_polar": false, "nearest_neighbours_Å": {"Tl–F": 2.19, "Cs–F": 3.06}, "neighbours": {"Cs": "10 F (8 at 3.06 and 2 at 3.42 Å) [8 more F at 4.07 to 4.16 Å]", "Tl": "7 F at 2.19 to 2.28 Å [TlF₇ pentagonal bipyramid]", "F1": "2 Tl at 2.21 Å (180° apart)", "F2": "2 Tl at 2.20 Å (172° apart) and 1 Cs at 3.42 Å", "F3": "2 Tl at 2.19 and 2.28 Å (111° apart) and 2 Cs at 3.06 Å"}, "shortest_distances_of_other_pairs_Å": {"Tl–Tl": 3.69}, "lowest_mixture_of_other_formulas": [{"formula": "CsTlF4", "space_group": "Pbcm", "share_of_atoms": 0.6, "formation_energy_eV_per_atom": -2.408, "structure_is_from": "the Materials Project"}, {"formula": "TlF3", "space_group": "Pnma", "share_of_atoms": 0.4, "formation_energy_eV_per_atom": -2.006, "structure_is_from": "the Materials Project"}], "energy_above_that_mixture_meV_per_atom": -17}, "notes_on_the_results": {"notes": ["Through its 7 F, Tl shares edges with 2 Tl, and corners with 3 Tl. That count leaves out Cs.", "The relaxed crystal is itself among the listed phases, one from Alexandria.", "No moments survive from a start with parallel spins.", "The band gap is indirect, from the zone-boundary point k = (0.5, 0.5, 0.5) to Γ. The least direct gap lies at Γ. Here k is in the reciprocal axes of the conventional cell."]}, "run_times": {"relaxation_and_ground_state": ["The learned potential PET-MAD, first guess at the structure, which DFT may not use (10 atoms): 11 s on 4 vCPUs (AMD EPYC).", "Our DFT code, r²SCAN single point, 3 runs (10 atoms): from 5 s (45 k-points) to 8 s (252 k-points) on 4 vCPUs (Intel Xeon), summing to 21 s.", "Our DFT code, r²SCAN relaxation (10 atoms, 48 k-points, 5 steps): 9 s on 4 vCPUs (Intel Xeon).", "Our DFT code, r²SCAN single point with band energies, 2 runs (10 atoms, 48 k-points): 10 s (bands at 72 k-points) and 16 s (bands at 19 k-points) on 4 vCPUs (Intel Xeon).", "Our DFT code, r²SCAN+SOC single point with band energies (10 atoms, 45 k-points, bands at 11 k-points): 6 s on 16 vCPUs (Intel Xeon).", "Together these used 6.1 vCPU-minutes."]}}